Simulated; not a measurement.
{"formula": "Zr2TiSi2", "space_group": "P4/mbm", "property": "a calculation that gave no result", "of": {"calculation": "magnetocrystalline anisotropy", "settings": {"functional": "r2SCAN", "self-consistent": false}}, "method": {"name": "magnetocrystalline anisotropy, for the crystal as relaxed in r²SCAN", "program": "dft"}, "notes": ["The remaining notes are on the crystal's structure and ground state.", "r²SCAN can give a metal moments that are too large, or that the real one lacks, and can choose the wrong order."], "structure": {"cell": {"a": 6.87, "c": 3.765}, "sites": [["Zr", "4g", 0.1738, 0.6738, 0], ["Ti", "2b", 0, 0, 0.5], ["Si", "4h", 0.3744, 0.8744, 0.5]], "relaxed_in": "r²SCAN", "starting_structure": "a calculated one from the Alexandria database"}, "ground_state": {"method": "r²SCAN", "program": "dft", "energy_above_hull_meV_per_atom": 21, "magnetic_order": "antiferromagnetic"}, "notes_on_the_results": {"notes": ["The anisotropy is not settled, since the spins' response to spin–orbit coupling could not be solved."]}, "run_times": {"this_calculation": ["r²SCAN single point with force-theorem magnetic anisotropy, stopped by an error (20 atoms, 108 k-points, spin-polarised): 54 s on 16 vCPUs (AMD EPYC)."]}}